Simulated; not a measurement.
{"formula": "PrEr3S6", "space_group": "P2_1/m", "property": "large polarons", "method": {"name": "r²SCAN, by Fröhlich's model and Feynman's solution of it, from the band masses, the Born charges and the vibrations at Γ", "program": "our DFT code", "known_error": "In our tests on six simple semiconductors and halides, the electrons' coupling lay within 20% of the value that follows from measurements in five (listed by Devreese, arXiv:cond-mat/0004497) and was half of it in CuCl (whose measured phonon we took from memory), and holes, edges of d or f bands and compounds of Pb, Bi or Po weren't tested; none of those tests used our PAW files with 4f in the core."}, "notes": ["With 4f held in the core, the band edges are those of the other electrons, and the real crystal may have a 4f level between them.", "Masses are in electron masses, at the polar phonons' energy from each band edge, and α is the Fröhlich coupling. The model leaves out short-range forces, which can trap a carrier whatever its α.", "The remaining notes are on the crystal's structure and ground state.", "Pr and Er are calculated as trivalent, with their 4f electrons held in the core, so those moments and levels are left out. Their PAW files are pslibrary's, regenerated with an added f projector that was set by agreement with VASP.", "The gap in r²SCAN is typically 20 to 30% too narrow, by our tests."], "caution": "Some of these results are doubtful; see the notes after them.", "structure": {"cell": {"a": 11.01, "b": 3.964, "c": 11.282, "beta": 108.86}, "sites": [["Pr", "2e", 0.0501, 0.25, 0.1959], ["Er", "2e", 0.1616, 0.25, 0.5874], ["Er", "2e", 0.4428, 0.25, 0.3331], ["Er", "2e", 0.6795, 0.25, 0.0017], ["S", "2e", 0.1202, 0.25, 0.9637], ["S", "2e", 0.3938, 0.25, 0.5575], ["S", "2e", 0.4778, 0.25, 0.1115], ["S", "2e", 0.7321, 0.25, 0.7711], ["S", "2e", 0.8017, 0.25, 0.2514], ["S", "2e", 0.9181, 0.25, 0.5922]], "relaxed_in": "r²SCAN", "starting_structure": "a calculated one from the Materials Project"}, "values": {"electron_frohlich_coupling": 1.52, "electron_polaron_binding_meV": 58, "electron_polaron_mass_m_e": 0.93, "hole_frohlich_coupling": 1.62, "hole_polaron_binding_meV": 62, "hole_polaron_mass_m_e": 1.0, "mean_longitudinal_polar_phonon_meV": 37}, "ground_state": {"method": "r²SCAN", "program": "our DFT code", "energy_above_hull_meV_per_atom": 0, "magnetic_order_without_4f_moments": "none"}, "notes_on_the_results": {"notes": ["ε∞ is 6.34 and ε₀ is 15.4, and 1/ε∞ − 1/ε₀, as a mean over directions, is 0.0927. The longitudinal polar modes that screen most lie between 35 and 43 meV.", "Electrons, at Γ: the conductivity mass is 0.68, and α uses ⟨√m⟩² = 0.74. Summed over the polar modes, α is 1.52, and with a mean phonon of 37 meV the length √(ħ/2mω) is 11.8 Å. The polaron is bound by 57.9 meV, and its mass is 0.93. With the band's anisotropy, the coupling is taken to add to the polaron's mass as α = 1.69 would in a round band. By direction and band, the masses run from about 0.39 to 1.4 or more, so one mass stands for them only roughly.", "Holes, at Γ: the conductivity mass is 0.67, and α uses ⟨√m⟩² = 0.83. Summed over the polar modes, α is 1.62, and with a mean phonon of 37 meV the length √(ħ/2mω) is 11.0 Å. The polaron is bound by 62.2 meV, and its mass is 1.0. With the band's anisotropy, the coupling is taken to add to the polaron's mass as α = 2.11 would in a round band. By direction and band, the masses run from about 0.29 to 2.0 or more, so one mass stands for them only roughly.", "With so narrow a calculated gap, ε∞ and a light band's mass can be far off, and the polarons' values with them."]}, "run_times": {"this_property": ["Our DFT code, r²SCAN DFPT Γ-point phonons, permittivity and Born charges with their ground state (20 atoms, 48 k-points, 336-point k-mesh for the field's response in a reduced basis): 18 min on 16 vCPUs (AMD EPYC).", "Our DFT code, r²SCAN single point with band energies (20 atoms, 20 k-points, bands at 105 k-points): 18 s on 16 vCPUs (AMD EPYC).", "Together these used 4.8 vCPU-hours."]}}